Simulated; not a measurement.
{"formula": "Rb2Ir3NbO12", "space_group": "C2", "property": "band gap", "method": {"name": "HSE06, without phonons or spin–orbit coupling", "program": "dft", "known_error": "In our one test on a magnet of a 4d or 5d metal HSE06's gap was about 2 eV wider than the measured one, and in 44 magnetic insulators of 3d metals it missed by 0.7 eV on average."}, "notes": ["Whether the gap is direct is judged in the zone of the magnetic cell, which is twice as large as the crystal's primitive cell and folds its bands.", "HSE06 with spin–orbit coupling isn't set up here for magnets.", "Spin–orbit coupling, which is left out, may change this gap.", "An atomic sphere holds only a third to three quarters of a 4d or 5d ion's spin.", "The remaining notes are on the crystal's structure and ground state.", "Without a U, r²SCAN can turn an insulating oxide or halide with moments into a metal.", "The magnetic orders were compared without spin–orbit coupling, which is strong on Ir, and can change which is lowest.", "r²SCAN can give a metal moments that are too large, or that the real one lacks, and can choose the wrong order."], "caution": "Some of these results are doubtful; see the notes after them.", "values": {"band_gap_eV": 0.45, "gap_type": "indirect", "least_direct_gap_eV": 0.56, "band_gap_with_spin_orbit_eV": null, "sizes_of_the_largest_moments_within_atomic_spheres_μB": {"Ir": 1.01, "O": 0.32}}, "structure": {"cell": {"a": 12.383, "b": 7.148, "c": 7.262, "beta": 124.23}, "sites": [["Rb", "4c", 0.12, 0, 0.3614], ["Ir", "2a", 0, 0.4806, 0], ["Ir", "4c", 0.2451, 0.2301, 0.9858], ["Nb", "2b", 0, 0.5034, 0.5], ["O", "4c", 0.0654, 0.4711, 0.3097], ["O", "4c", 0.1206, 0.6753, 0.0588], ["O", "4c", 0.1235, 0.2791, 0.6846], ["O", "4c", 0.1236, 0.2863, 0.0619], ["O", "4c", 0.1294, 0.6761, 0.6922], ["O", "4c", 0.185, 0.978, 0.9493]], "relaxed_in": "r²SCAN", "starting_structure": "a calculated one from the Alexandria database"}, "ground_state": {"method": "r²SCAN", "program": "dft", "energy_above_hull_meV_per_atom": 22, "band_gap_eV": 0.0, "band_gap_with_spin_orbit_eV": 0.0, "magnetic_order": "antiferromagnetic"}, "notes_on_the_results": {"notes": ["HSE06 can hold up moments and open a false gap in a compound of a 4d or 5d metal that is really a metal, as many ruthenates and molybdates are.", "The remaining notes are on the crystal's structure and ground state.", "The crystal's relaxation began in space group R-3m with 18 atoms in the primitive cell, and didn't keep that symmetry.", "Against the structure on which the magnetic orders were first compared, the lowest one's relaxation shifts atoms by up to 0.15 Å.", "Spin–orbit coupling takes the ground state's density of states at the Fermi level from 0.23 to 0.30 per eV per atom."]}, "run_times": {"this_property": ["HSE06 single point with band energies, 3 runs (36 atoms, 30 k-points, spin-polarised): from 3.0 min (bands at 5 k-points) to 3.9 min (bands at 8 k-points) on 32 vCPUs (Intel Xeon), summing to 11 min.", "PBEsol+U single point, 6 runs (36 atoms, 4 k-points, spin-polarised): 16 to 27 s each on 4 vCPUs (Intel Xeon), summing to 2.2 min.", "PBEsol+U search for the lowest filling of the orbitals (36 atoms, 4 k-points, spin-polarised, light settings): 2.4 min on 4 vCPUs (Intel Xeon).", "Together these used 6.0 vCPU-hours."]}}